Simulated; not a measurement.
{"formula": "RbAlThTe4", "space_group": "P2_1/m", "property": "orbital make-up of the electronic states", "method": {"name": "r²SCAN+rVV10, with Löwdin's projections of the states", "program": "our DFT code", "known_error": "In our tests on 61 crystals, our DFT code and VASP agreed within 0.05 eV on a centre and 1 point on a share nine times in ten, but another choice of orbitals often changes a share by 10 to 60% of itself, and typically moves a centre by 0.1 eV, or by 0.3 for an early metal's d and 0.7 for a metal's p."}, "notes": ["Our DFT code projects the states on free atoms' orbitals, made orthogonal by Löwdin's method, and our own script averages over energy, so counts and shares are approximate.", "A shell's centre is the mean energy of the middle 80% of its filled states, over all its element's atoms, and its marks are the means around their 10% and 90% points. Its count includes its share of the bonds, so a formally empty shell has one too.", "Energies are from the valence-band top, and states are counted down to −12 eV, or −17 for Rb 4p, Al 3p, Th 6d, Te 5s and Te 5p. A shell may have gaps between its marks, so its centre is a mean and needn't be a level. Weight in a distant band can pull a mark far out, and the centre too.", "The shares of the highest filled and the lowest empty state are means over any states that are degenerate with them. Those within 0.3 eV can differ, since a flatter band nearby can outweigh that state.", "In reality the 5f states of Th are much changed by spin–orbit coupling and by correlation, which are left out, so their figures are only a rough guide.", "The rest of the states lies in shells that aren't named, such as most elements' outer s, or in no orbital, as between the atoms. Most metals' empty p shells aren't projected on, so their neighbours' counts and shares take in part of that weight.", "The d shell of Th is wide enough to take in part of the neighbours' states, so its weight in the filled states can be too high.", "The f shell of Th is empty in the free atom, so its count is mixed in from other states, and its weight in the filled states depends much on the projection.", "r²SCAN puts the empty f levels of Th too low, so their share of the lowest empty states can be too high.", "These states are calculated without spin–orbit coupling, which would split Rb 4p, Te 5p, Th 5f and Th 6d.", "The remaining notes are on the crystal's structure and ground state.", "The gap in r²SCAN+rVV10 is typically 20 to 30% too narrow, by our tests.", "With spin–orbit coupling a gap in r²SCAN+rVV10 is usually too narrow, so it needn't be nearer the real one than the gap without."], "values": {"filled_shells": {"Rb 4p": {"electrons_per_atom": 6.0, "centre_eV": -11.45, "lower_mark_eV": -11.7, "upper_mark_eV": -11.0}, "Al 3p": {"electrons_per_atom": 1.9, "centre_eV": null, "lower_mark_eV": null, "upper_mark_eV": -1.9}, "Th 6d": {"electrons_per_atom": 2.3, "centre_eV": null, "lower_mark_eV": null, "upper_mark_eV": -1.2}, "Th 5f": {"electrons_per_atom": 0.6, "centre_eV": -1.5, "lower_mark_eV": -4.3, "upper_mark_eV": -0.7}, "Te 5s": {"electrons_per_atom": 1.7, "centre_eV": -10.68, "lower_mark_eV": -11.5, "upper_mark_eV": -7.7}, "Te 5p": {"electrons_per_atom": 4.5, "centre_eV": -2.12, "lower_mark_eV": -4.1, "upper_mark_eV": -0.8}}, "shares_within_0.3_eV_of_the_valence_band_top_percent": {"Te 5p": 89, "Th 6d": 4, "Th 5f": 3, "Te 5s": 1, "the rest": 2}, "shares_within_0.3_eV_of_the_conduction_band_bottom_percent": {"Th 6d": 61, "Th 5f": 13, "Te 5p": 9, "Al 3p": 3, "Te 5s": 1, "the rest": 13}, "shares_of_the_highest_filled_state_percent": {"Te 5p": 91, "Th 6d": 7, "the rest": 1}, "shares_of_the_lowest_empty_state_percent": {"Th 6d": 67, "Te 5p": 9, "Th 5f": 5, "Al 3p": 2, "Te 5s": 1, "the rest": 17}}, "structure": {"cell": {"a": 7.221, "b": 7.543, "c": 9.889, "beta": 109.37}, "sites": [["Rb", "2e", 0.2294, 0.25, 0.0517], ["Al", "2e", 0.776, 0.25, 0.6731], ["Th", "2e", 0.2327, 0.25, 0.5567], ["Te", "2e", 0.5535, 0.25, 0.4079], ["Te", "2e", 0.5835, 0.25, 0.8499], ["Te", "4f", 0.0244, 0.513, 0.7138]], "relaxed_in": "r²SCAN+rVV10", "starting_structure": "a calculated one from the Alexandria database"}, "ground_state": {"method": "r²SCAN+rVV10", "program": "our DFT code", "energy_above_hull_meV_per_atom": 30, "magnetic_order": "none"}, "notes_on_the_results": {"notes": ["Part of Al 3p lies far down, among the s bands, which pull its lower mark down to −10.8 eV, and can pull its centre too, which comes out at −5.13 eV, so neither is given as a value.", "Part of Th 6d lies far down, among the s bands, which pull its lower mark down to −9.4 eV, and can pull its centre too, which comes out at −3.04 eV, so neither is given as a value.", "The highest energy at which Rb 4p holds most of the states is −11.22 eV, with no empty range between that and the next filled states."]}, "run_times": {"this_property": ["Our DFT code, r²SCAN+rVV10 single point with density of states (14 atoms, 48 k-points, 384-point k-mesh for the density of states): 96 s on 16 vCPUs (Intel Xeon)."]}}